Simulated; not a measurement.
{"film": "amorphous In–Zn oxide (In:Zn = 2:1)", "defect": "one added H", "method": "Plane-wave PAW DFT in VASP 6.6.1, with the potentials In_d, Ga_d_GW, Zn, O and H, at 450 eV, in a periodic amorphous cell of about 72 metal atoms, made self-consistent at the one k-point (¼, ¼, ¼). Each run begins with a rough one in PBEsol, which in a charged cell gives a BRMIX warning, as it starts from neutral atoms. Every run is a single point at a structure that r²SCAN relaxed in our DFT code, in a cell that a learned potential had quenched. A defect's structure is a minimum from a search about one site. It needn't be the lowest there, nor its charge the stable one. The cell has one defect for about 100 O, and a uniform background cancels any charge. Its O are matched to the perfect film's by the least movement, which also names any vacant site, and a distance from the defect is from the nearest of that site and its H. r²SCAN and LAK are meta-GGAs, and HSE06 is a screened hybrid. A shift is a core electron's binding energy, as XPS sees it, less its element's mean in the perfect cell. An initial-state shift has no hole, and is that of the depth of r²SCAN's 1s level, for the metals too. A shift with the hole comes from the cost in total energy of taking an electron from one atom's O 1s, In 3d, Ga 2p or Zn 2p shell and out of the cell, while the valence electrons relax, without spin, and the atoms and the other core electrons are held. That cost less the 1s level's depth is set against its mean over eight O, or two atoms of that metal, drawn at random from the perfect cell, and the difference is added to the initial-state shift. A defect's cell is aligned with the perfect one on the levels of the half of the atoms that lie furthest from the defect. The atoms described are any hydroxyl's O, the nearest metal to any H on metal and, where electrons are trapped, the nearby metal or pair of metals whose spheres gain most s electrons in r²SCAN. Beside an H, those must also match the metals that hold the electrons in our DFT code. If that leaves no O or no metal, the most changed one is added, which is that within 4 Å whose 1s level the defect moves most, up or down. In, Ga and Zn count as bonded to O within 2.65, 2.35 and 2.5 Å, and to H within 2.45, 2.2 and 2.25, and H to O within 1.3.", "film's_making": "The film is modelled by 8 cubic, periodic and stoichiometric cells of 168 atoms, with no surface and no hydrogen of their own. A learned potential cooled each from a melt, at 30 K/ps from 1,900 to 700 K, at no pressure. Most compositions were cooled more slowly, but those like this one then tend to crystallise. r²SCAN relaxed the cells to zero pressure, though a cube keeps a shear stress of about 1 GPa, and aged them: it put a vacancy (neutral, and +2) or a proton at each O, or a hydride beside each metal atom, relaxed, undid that and relaxed again, and kept any form that was over 0.04 eV lower with no O–O or metal–metal bond. A wider search can still find lower ones. A sputtered or ALD film isn't made so, and its structure may differ.", "known_errors": "An initial-state shift can have the wrong sign beside a defect: in our first 450 or so defects, r²SCAN's hole added 0.4 to 1.0 eV at a hydroxyl, and took 0.3 to 1.0 eV from a metal with trapped electrons, 0.2 ± 0.1 from a hydride's metal and 0.1 ± 0.2 from an O beside a vacancy. Beside a charged defect that was alone, with no free carriers, the shifts would be roughly 0.2 eV higher for each positive charge and lower for each negative one, which can be 100% of them, and that isn't added. The few drawn atoms leave the zero of the shifts with a hole unsure by about 0.04 eV, or 8% of a shift of 0.5 eV. In five defects' cells, a cutoff of 600 eV or four k-points moved r²SCAN's shifts by at most 0.01 eV, or 2% of their mean size. Between gases, such shifts were within about 5% of those of PySCF with all electrons, though each metal had only two or three gases. No larger cell was tried, and no second code has repeated a film.", "lab_check": "Against hydroxyls' measured O 1s shifts in eight crystalline hydroxides and oxyhydroxides, r²SCAN's were 14% (0.16 eV) off on average, mostly too small, which passes our bar of 25%. LAK's and HSE06's were 12% off. In amorphous InGaZnO₄, ZnGa₂O₄ and ZnAl₂O₄, seven separations of O 1s from a metal's line, less the same in that metal's own oxide, were 92% (0.23 eV) off in r²SCAN, which misses that bar, though the sources themselves scatter by 0.1 to 0.3 eV. The shifts of metal–metal bonds in GaSe and InSe had the right sign and were 33% too small, but are too few for a test. No shift at a vacancy or a hydride was checked.", "series": "XPS shifts: added H atoms in amorphous In–Zn oxide (In:Zn = 2:1)", "cell": {"name": "cell 1, site 127, from a later search", "atoms_with_no_defect": "In48 Zn24 O96", "side_Å": 13.05, "film's_density_g/cm³": 6.48}, "charge": "−1", "hydrogen_is": "H on metal", "atoms_within_4_Å_of_the_defect_or_described_below,_by_their_numbers_in_this_cell,_xyz_in_Å": "H 168: 0.00 0.00 0.00; Zn 67: -0.19 0.75 -1.47; In 42: -1.12 -1.74 -0.16; O 90: -1.31 -0.81 -2.18; O 167: 2.61 -0.85 -0.10; O 135: -2.72 -0.33 0.31; O 106: 1.35 0.01 -2.57; O 94: -0.37 -2.32 1.85; In 4: 2.74 1.25 0.24; O 114: 1.34 2.35 1.35; O 118: -0.57 2.62 -1.69; Zn 64: 0.40 -1.64 -2.87; O 129: 0.13 -3.04 -1.41; In 22: -1.44 3.64 -0.12; In 12: 1.49 1.56 3.31; O 76: 3.20 0.52 2.27", "about_this_form": ["This form came from a search for H on metal, which usually isn't the lowest at this charge: in r²SCAN a hydroxyl beside a metal–metal bond is often lower."], "atoms": [{"line": "O 1s of atom 90", "is": "the most changed O within 4 Å", "neighbours_(and_how_many_O_each_metal_has)": "Zn at 1.92 Å (4 O), Zn at 2.02 Å (4 O), Zn at 2.05 Å (3 O), In at 2.23 Å (5 O)", "from_the_defect_Å": 2.67, "in_the_perfect_film": "Zn at 1.91 Å (4 O), Zn at 1.96 Å (4 O), In at 2.20 Å (5 O), Zn at 2.22 Å (5 O)", "moved_from_there_Å": 0.1, "initial-state_shift_in_r²SCAN_eV": -0.42, "of_which_the_change_from_the_perfect_film_eV": -0.44, "shift_with_the_hole_eV": {"r²SCAN": -0.42, "LAK": -0.45, "HSE06": -0.49}}, {"line": "Zn 2p of atom 67", "is": "the nearest metal to an H on metal", "neighbours": "O at 1.91, 2.03 and 2.05 Å; H at 1.67 Å; nearest metal Zn at 2.84 Å", "from_the_defect_Å": 1.67, "in_the_perfect_film": "O at 1.87, 1.91, 2.00 and 2.33 Å; nearest metal Zn at 2.92 Å", "moved_from_there_Å": 0.79, "initial-state_shift_in_r²SCAN_eV": 0.36, "of_which_the_change_from_the_perfect_film_eV": -0.05, "shift_with_the_hole_eV": {"r²SCAN": -0.05, "LAK": -0.09, "HSE06": -0.06}}], "other_atoms_within_4_Å": {"columns": "the atom (and its neighbours), its distance from the defect in Å, its initial-state shift in r²SCAN, and the change in that from the perfect film, in eV", "rows": ["In 42 (5 O and 1 H, was 5 O) 2.07 0.05 -0.22", "O 167 (In3) 2.75 -0.64 -0.15", "O 135 (In3) 2.76 -0.46 -0.26", "O 106 (In2Zn2) 2.90 -0.09 0.07", "O 94 (In3Zn) 2.99 0.20 -0.04", "In 4 (5 O) 3.02 0.03 0.07", "O 114 (In2Zn) 3.02 0.03 -0.08", "O 118 (In2Zn) 3.17 -0.09 0.01", "Zn 64 (4 O, was 5 O) 3.34 -0.05 0.05", "O 129 (In2Zn2) 3.35 -0.13 -0.17", "In 22 (5 O) 3.91 -0.12 0.01", "In 12 (5 O) 3.95 0.24 -0.07", "O 76 (In4) 3.96 -0.09 -0.07"]}, "initial-state_shifts_in_r²SCAN_of_the_cell's_96_O": {"mean_change_from_the_perfect_film_of_the_9_within_4_Å_eV": -0.13, "greatest_eV": {"here": 0.77, "at_the_same_sites_in_the_perfect_film": 0.78}, "number_over_+0.8_eV": {"here": 0, "at_the_same_sites_in_the_perfect_film": 0}}, "rough_addition_to_the_shifts_beside_the_defect_if_it_were_alone,_with_no_background_or_free_carriers,_as_a_point_charge_in_the_film's_calculated_static_permittivity_eV": -0.18, "mean_seconds_for_one_hole_on_16_vCPUs,_with_the_last_two_starting_from_r²SCAN's_orbitals": {"the start in PBEsol": 186, "r²SCAN": 336, "LAK": 366, "HSE06": 2013}, "run_times": ["r²SCAN ground state, with core levels and field gradients, in VASP, 2 runs (168 to 169 atoms): 405 to 677 s each on 16 vCPUs (AMD EPYC).", "single points with a core hole in r²SCAN, then LAK, then HSE06, in VASP, 2 runs (169 atoms): 2,744 to 3,062 s each on 16 vCPUs (AMD EPYC).", "LAK ground state, with core levels and field gradients, in VASP (169 atoms): 755 s on 16 vCPUs (Intel Xeon).", "HSE06 ground state, with core levels and field gradients, in VASP (169 atoms): 2,099 s on 16 vCPUs (Intel Xeon)."]}